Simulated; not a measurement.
{"formula": "LaRuRhSi2", "space_group": "I-4m2", "property": "plasma frequency and Fermi velocity", "method": {"name": "r²SCAN", "program": "The DFT code and BoltzTraP2 26.3.1", "known_error": "In our tests on 28 metals, its plasma frequencies missed the measured ones by 13% in the median and were mostly too high, most of all in the magnets Fe and FeSn, at 1.7 and 2.6 times the measured."}, "notes": ["BoltzTraP2 interpolated the bands from 210 irreducible k-points. The sums over the Fermi surface are at 300 K, without spin–orbit coupling. The plasma frequency is Drude's, unscreened. All electrons are taken to have one mean free path λ, which isn't calculated. Correlations that make electrons heavier are left out."], "values": {"plasma_frequency_eV": 4.24, "rms_fermi_velocity_1e5_m_per_s": 5.0, "resistivity_times_mean_free_path_1e-16_ohm_m2": 15.5, "lowest_plasma_frequency_eV": 3.39, "highest_plasma_frequency_eV": 5.57, "resistivity_times_mean_free_path_along_best_axis_1e-16_ohm_m2": 9.32, "resistivity_times_mean_free_path_along_worst_axis_1e-16_ohm_m2": 23.0}, "structure": {"cell": {"a": 4.176, "c": 10.173}, "sites": [["La", "2a", 0, 0, 0], ["Ru", "2c", 0, 0.5, 0.25], ["Rh", "2d", 0, 0.5, 0.75], ["Si", "4e", 0, 0, 0.3642]], "relaxed_in": "r²SCAN", "starting_structure": "a calculated one from the Open Quantum Materials Database"}, "ground_state": {"method": "r²SCAN", "program": "dft", "energy_above_hull_meV_per_atom": 0, "magnetic_order": "none"}, "notes_on_the_results": {"notes": ["The plasma frequency is 3.39 eV in the ab plane and 5.57 along c, with a root mean square of 4.24. On their own k-mesh, these sums have 0.49 states per eV and atom at the Fermi level.", "The resistivity times λ is 23.0 × 10⁻¹⁶ Ω m² in the ab plane and 9.32 along c, with a harmonic mean of 15.5."]}, "run_times": {"this_property": ["r²SCAN single point with band energies, 3 runs (5 atoms, 512 k-points): from 18 s (bands at 89 k-points) to 26 s (bands at 210 k-points) on 4 vCPUs (AMD EPYC), summing to 67 s.", "BoltzTraP2, band interpolation and Boltzmann transport, 2 runs (5 atoms, 4 bands): 6 s (89 irreducible k-points) and 6 s (210 irreducible k-points) on 4 vCPUs (Intel Xeon).", "Together these used 5.3 vCPU-minutes."]}}